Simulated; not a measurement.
{"formula": "SnP2N4", "space_group": "Cmm2", "property": "elastic stiffness", "method": {"name": "r²SCAN, from the stresses under strains of about 1% with the atoms relaxed, at 0 K", "program": "dft", "known_error": "In our tests of r²SCAN on semiconductors and insulators without moments, the bulk modulus was typically 6% from the measured one (167 crystals), and the shear modulus 4%, mostly too high (57)."}, "notes": ["The constants are the independent ones, in Voigt's notation, with x along a and y in the plane of a and b.", "The first three moduli are a polycrystal's, as Hill's means of Reuss's and Voigt's bounds, and they give the sound speeds and the Debye temperature. The hydrostatic bulk modulus is a single crystal's, in the limit of zero pressure. The minimum conductivity is Cahill's estimate of what vibrations alone would carry in the same solid fully disordered, at high temperature, and isn't the crystal's.", "An elastically stable crystal can still have unstable vibrations.", "The values leave out spin–orbit coupling.", "The remaining notes are on the crystal's structure and ground state.", "The gap in r²SCAN is typically 20 to 30% too narrow, by our tests."], "structure": {"cell": {"a": 11.743, "b": 11.845, "c": 8.249}, "sites": [["Sn", "4d", 0.1478, 0, 0], ["Sn", "4e", 0, 0.1492, 0.2921], ["Sn", "4e", 0, 0.349, 0.7813], ["P", "4c", 0.25, 0.25, 0.3981], ["P", "4c", 0.25, 0.25, 0.8948], ["P", "8f", 0.124, 0.3778, 0.1465], ["P", "8f", 0.1284, 0.1237, 0.6404], ["N", "4d", 0.1421, 0, 0.7278], ["N", "4d", 0.3571, 0, 0.2188], ["N", "4e", 0, 0.1443, 0.5646], ["N", "4e", 0, 0.3536, 0.0592], ["N", "8f", 0.1364, 0.2158, 0.7915], ["N", "8f", 0.1377, 0.2791, 0.2833], ["N", "8f", 0.2168, 0.1399, 0.4991], ["N", "8f", 0.2179, 0.3633, 0.9974]], "relaxed_in": "r²SCAN", "starting_structure": "a calculated one from the Open Quantum Materials Database"}, "values": {"bulk_modulus_GPa": 79.7, "shear_modulus_GPa": 70.4, "young_modulus_GPa": 163, "poisson_ratio": 0.16, "elastically_stable": true, "elastic_constants_GPa": {"C11": 185, "C12": 17.3, "C13": 33.4, "C22": 195, "C23": 47.2, "C33": 144, "C44": 79.6, "C55": 85.4, "C66": 53.4}, "density_g_per_cm3": 4.11, "hydrostatic_bulk_modulus_GPa": 79.4, "bulk_modulus_bounds_GPa": [79.4, 80.0], "shear_modulus_bounds_GPa": [68.7, 72.1], "universal_anisotropy_index": 0.25, "bulk_over_shear_modulus": 1.13, "young_moduli_along_x_y_z_GPa": [177, 179, 128], "linear_compressibilities_along_x_y_z_per_TPa": [4.2, 3.59, 4.81], "longitudinal_sound_speed_km_per_s": 6.5, "transverse_sound_speed_km_per_s": 4.14, "mean_sound_speed_km_per_s": 4.55, "debye_temperature_K": 567, "minimum_lattice_thermal_conductivity_W_per_m_K": 1.4}, "ground_state": {"method": "r²SCAN", "program": "dft", "energy_above_hull_meV_per_atom": 0, "magnetic_order": "none"}, "run_times": {"this_property": ["r²SCAN relaxation in a fixed cell for the elastic constants, 7 runs (42 atoms, 32 k-points): from 15 s (3 steps) to 55 s (6 steps) on 16 vCPUs, summing to 5.3 min."]}}